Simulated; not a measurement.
{"formula": "K2BaGeSe4", "space_group": "I-42m", "property": "Bader charges", "method": {"name": "r²SCAN+rVV10, with Bader's analysis of the density", "program": "our DFT code", "known_error": "In our tests on over 100 crystals, our DFT code's and VASP's mean charges of an element differed by 0.01 e in the median, and by about 0.3 e at most, in perchlorates, where our DFT code's match a calculation with all the electrons."}, "notes": ["A Bader charge is not an oxidation state: in a salt it's usually smaller, and in an alloy it also counts how the atoms share the space.", "Our own script averages the atoms' charges, and gives any maximum of the density on a bond between two like atoms of a non-metal or metalloid to those atoms.", "The remaining notes are on the crystal's structure and ground state.", "The gap in r²SCAN+rVV10 is typically 20 to 30% too narrow, by our tests."], "structure": {"cell": {"a": 7.823, "c": 7.757}, "sites": [["K", "4c", 0, 0.5, 0], ["Ba", "2a", 0, 0, 0], ["Ge", "2b", 0, 0, 0.5], ["Se", "8i", 0.1777, 0.1777, 0.3237]], "relaxed_in": "r²SCAN+rVV10", "starting_structure": "a calculated one, made by putting other elements into a structure from the Materials Project or the Crystallography Open Database and relaxing it with the learned potential PET-OMat"}, "values": {"mean_charges_e": {"K": 0.79, "Ba": 1.45, "Ge": 0.99, "Se": -1.01}, "mean_basin_volumes_Å3": {"K": 20.9, "Ba": 28.4, "Ge": 15.9, "Se": 37.8}}, "ground_state": {"method": "r²SCAN+rVV10", "program": "our DFT code", "energy_above_hull_meV_per_atom": 28, "magnetic_order": "none"}, "run_times": {"this_property": ["Our DFT code, r²SCAN+rVV10 single point with Bader charges (8 atoms, 192 k-points): 48 s on 4 vCPUs (Intel Xeon)."]}}